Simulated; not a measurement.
{"formula": "Ca2RhCu", "space_group": "Amm2", "property": "relaxed structure and formation energy", "method": {"name": "r²SCAN", "program": "dft", "known_error": "On alloys and other crystals with few anions or none in our tests, it missed measured formation enthalpies by 0.05 eV per atom and volumes by 1.5% on average. Its competing phases and elements may have used any of our builds. Put on one zero, their energies agreed within 0.13 meV per atom in nine of ten, but about one magnetic run in fifty ended in another state."}, "notes": ["A learned potential took the relaxation's first steps, and DFT finished it. No distortion of lower symmetry was looked for, except any that an order of spins or orbitals brings, so the crystal may be unstable against one.", "The hull is built from a list of measured and predicted phases of these elements, in the same method. Most of those were relaxed by a learned potential and then loosely by DFT, which in a few left the potential's cell as it was.", "In our tests the cohesive energies of 22 transition metals missed by 0.4 eV per atom on average, and a compound carries its elements' errors in proportion.", "The states at the Fermi level are averaged over about 0.1 eV.", "A label such as Ca1 counts that element's sites, in the structure's order.", "The formation energy is relative to fcc Ca, fcc Rh and fcc Cu."], "structure": {"cell": {"a": 4.19, "b": 4.15, "c": 10.48}, "sites": [["Ca", "2a", 0, 0, 0], ["Ca", "2b", 0.5, 0, 0.283], ["Rh", "2a", 0, 0, 0.7015], ["Cu", "2b", 0.5, 0, 0.582]], "relaxed_in": "r²SCAN", "before_relaxation": {"source": "a calculated one from the Alexandria database", "space_group": "Amm2", "cell": {"a": 4.23, "b": 4.15, "c": 10.574}, "sites": [["Ca", "2a", 0, 0, 0], ["Ca", "2b", 0.5, 0, 0.2829], ["Rh", "2a", 0, 0, 0.7045], ["Cu", "2b", 0.5, 0, 0.5797]]}}, "values": {"formation_energy_eV_per_atom": -0.265, "energy_above_hull_meV_per_atom": 44, "cohesive_energy_eV_per_atom": 3.64, "band_gap_eV": 0.0, "states_at_fermi_level_per_eV_per_atom": 0.37, "unenhanced_sommerfeld_coefficient_mJ_per_K2_per_mol_of_atoms": 0.86, "density_g_per_cm3": 4.49, "volume_Å3_per_atom": 22.78, "magnetic_order": "none", "dimensions_of_bonding": 3, "is_polar": true, "nearest_neighbours_Å": {"Rh–Cu": 2.44, "Ca–Cu": 2.96, "Ca–Rh": 2.96}, "neighbours": {"Ca1": "3 Rh (2 at 2.96 and 1 at 3.13 Å), 4 Cu at 3.07 Å and 6 Ca (2 at 3.63 and 4 at 3.72 Å)", "Ca2": "3 Cu (2 at 2.96 and 1 at 3.13 Å), 4 Rh at 3.07 Å and 6 Ca (2 at 3.63 and 4 at 3.72 Å)", "Rh": "2 Cu at 2.44 Å (118° apart) and 7 Ca (2 at 2.96, 4 at 3.07 and 1 at 3.13 Å)", "Cu": "2 Rh at 2.44 Å (118° apart) and 7 Ca (2 at 2.96, 4 at 3.07 and 1 at 3.13 Å)"}, "lowest_mixture_of_other_formulas": [{"formula": "Ca5Rh2", "space_group": "C2/c", "share_of_atoms": 0.438, "formation_energy_eV_per_atom": -0.333, "structure_is_from": "Alexandria"}, {"formula": "Ca2RhCu3", "space_group": "R-3m", "share_of_atoms": 0.375, "formation_energy_eV_per_atom": -0.259, "structure_is_from": "Alexandria"}, {"formula": "CaRhCu", "space_group": "Imma", "share_of_atoms": 0.188, "formation_energy_eV_per_atom": -0.35, "structure_is_from": "Alexandria"}], "energy_above_that_mixture_meV_per_atom": 44}, "notes_on_the_results": {"notes": ["Another structure of this formula, one from the Materials Project in space group Fm-3m, lies 88 meV per atom above the crystal.", "No lower state came from starting with parallel or opposed spins."]}, "run_times": {"relaxation_and_ground_state": ["The learned potential PET-MAD, first guess at the structure, which DFT may not use (4 atoms): 10 s on 4 vCPUs (AMD EPYC).", "r²SCAN single point, 11 runs: from 7 s (4 atoms, 420 k-points, light settings) to 53 s (8 atoms, 200 k-points, spin-polarised, light settings) on 4 vCPUs (Intel Xeon), summing to 4.2 min.", "r²SCAN single point (8 atoms, 240 k-points, spin-polarised, light settings): 15 s on 16 vCPUs (Intel Xeon).", "r²SCAN relaxation (4 atoms, 400 k-points, 4 steps): 14 s on 4 vCPUs (Intel Xeon).", "r²SCAN relaxation (4 atoms, 2,304 k-points, 6 steps): 44 s on 16 vCPUs (Intel Xeon).", "r²SCAN single point with band energies (4 atoms, 480 k-points, bands at 375 k-points): 33 s on 4 vCPUs (Intel Xeon).", "Together these used 36 vCPU-minutes."]}}